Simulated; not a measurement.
{"title": "CHF₃ breaking its C–F bond, on bare RuAl(110)", "sort": "an etchant's dissociation", "process": "chemical etching, by neutral molecules or atoms in a vacuum, with no ions, light or solvent", "equation": "the surface + CHF₃(g) → CHF₂ (on 2 Ru) + F (on 1 Al and 1 Ru)", "notation": "A star marks an atom that is bound to the rest of the solid, a dot a dangling bond, and (g) one molecule or atom in the gas.", "surface": "bare RuAl(110).", "molecules": ["CHF₃, trifluoromethane"], "series": [{"series": "A molecule breaks one of its bonds on a bare surface (the surface: bare RuAl(110))", "what_changes": "the etchant", "here": "CHF₃"}, {"series": "A molecule breaks one of its bonds on a bare surface (the etchant: CHF₃)", "what_changes": "the surface and its site", "here": "bare RuAl(110)"}], "method": {"slab": "The slab was cut from the bulk crystal, with 4 atomic layers. The lowest 2 are held at the bulk's places. For this record DFT relaxed all but the 32 held atoms of the slab's 64 (Al₃₂Ru₃₂), in a periodic cell of 11.91 by 10.31 Å at 125° (1.00 nm²) that is 22.5 Å high.", "dft": "Plane-wave PAW DFT, with a cutoff of 570 eV (around which the plane waves fade out), a 3×3 mesh of k-points centred on Γ, Gaussian smearing of 0.2 eV and a dipole correction. Each gas is one molecule in a box, at the same cutoff. Structures were converged on r²SCAN+rVV10's own forces, to 0.03 eV/Å unless a doubt says otherwise, by our optimiser, in which a learned potential only chooses the next point. Each energy is then a single point with a search for lower electronic states, magnetic ones included. The values in rev-vdW-DF2 and RPBE are such single points on r²SCAN+rVV10's structures, and not those methods' own minima or saddles. RPBE has no dispersion term, so can put a state that dispersion binds, as it does a large adsorbed molecule, far too high.", "search": "Paths were searched with the potential PET-MAD (PET-MAD-S 1.6, learned from r²SCAN without spin), with D3(BJ) added. From 6 choices of reacting atoms it relaxed 102 poses with the bonds half made, tried to climb from 19 of them to saddles, and drove the bonds from 10 other starts, and found 3 paths, repeats included. The choices were of these sorts: with only F drawn to Ru; with only F drawn to Al; with F drawn to Ru and C to Ru; with F drawn to Ru and C to Al; with F drawn to Al and C to Ru; with F drawn to Al and C to Al. 2 of the lowest paths were then tried in DFT. The record gives one that runs downhill from the gas if there is one, and otherwise the lowest, preferring those without side reactions. Each saddle has a negative curvature in DFT, and was followed down on both sides. A lower path, or another reaction altogether, may exist. Any barrier between the gas and the path's start wasn't searched for in DFT. Beside those counts, a second search from 39 new starts, with another learned potential, offered DFT no further path. DFT also relaxed an adsorbed form that an earlier search had met on this surface, for this step or another. That gave the adsorbed complex. The lowest product was sought from poses of the whole gas, and then by 401 relaxations in another learned potential, with the fragments set down at random sites or as in like cases' products. DFT relaxed 4 of the forms that those searches gave. The times that are listed leave out those searches' runs on the potentials.", "zero_point_terms": "They are harmonic, from the vibrations of 6 atoms at and around the reacting bonds, with all the others held.", "warnings": "The optimiser's points go through the program's interface for dynamics, which can warn of a trajectory's energy whenever the search jumps to an unrelated structure. A real change of electronic state at a given structure shows against its single point, and is then listed as a doubt."}, "known_errors": ["This sort of step hasn't been checked against measurements. Where 17 saddles from the same search were set against experiments, mostly for small molecules on silicon and metals, r²SCAN+rVV10's energy from the gas was off by 0.38 eV on average (70% of their mean size), and too low in 16. In a related check of 14 measured bonds of H, O, Cl and I atoms to metals, r²SCAN+rVV10 overbound by a mean 12% (28% in the four with a halogen), where RPBE erred by 5%.", "In a random 44 steps with a whole barrier, a harder search from another seed moved that by a mean 0.04 eV (3%), and lowered no highest saddle by over 0.05 eV, but in two it found only a barrier 0.3 or 0.5 eV (5 or 48%) higher. Of eight with a partial or stray path, it lowered one by 1.05 eV (75% of those barriers' mean). Of 11 with no barrier, it gave a saddle in one. ", "Energies are electronic ones, extrapolated to no smearing, with no zero-point, thermal or entropy terms and no spin–orbit coupling. They hold for this slab and coverage, and the slab's size wasn't varied for this case."], "doubts": ["Some of these results are doubtful; see the notes after them."], "reacting_bonds": {"mechanism_searched": "One C–F bond parts. The halves were drawn towards open atoms of the surface, but are free to end anywhere, or to part further.", "site_and_mechanism": "with only F drawn to Al", "bonds_to_break": ["F67–C65"], "pairs_that_the_search_drew_together": ["Al57–F67"]}, "outcome": "One saddle was found on the path. The lowest product found with no other bond of the gas parted is CHF₂ (on 2 Ru) + F (on 1 Al).", "values": [{"quantity": "barrier", "definition": "The energy of the saddle less that of the adsorbed complex. The path itself starts 0.03 eV above the latter, and no barrier between those two was calculated.", "eV": {"r²SCAN+rVV10": 1.35, "rev-vdW-DF2": 1.22, "RPBE": 1.38}, "agreement": "The slab's 2 methods with dispersion span 0.13 eV, or 10% of r²SCAN+rVV10's value.", "zero_point_term_to_add_eV": {"r²SCAN+rVV10": -0.12}}, {"quantity": "saddle's energy from the gas", "definition": "The energy of the saddle less that of the reactants apart. It's negative where the saddle lies below the gas's level.", "eV": {"r²SCAN+rVV10": 1.07, "rev-vdW-DF2": 1.05, "RPBE": 1.56}, "agreement": "The slab's 2 methods with dispersion agree on the sign, and span 0.02 eV, or 2% of r²SCAN+rVV10's value. RPBE, without dispersion, has the same sign as r²SCAN+rVV10.", "zero_point_term_to_add_eV": {"r²SCAN+rVV10": -0.11}}, {"quantity": "reverse barrier", "definition": "The energy of the saddle less that of the path's end.", "eV": {"r²SCAN+rVV10": 2.35, "rev-vdW-DF2": 2.06, "RPBE": 1.71}, "agreement": "The slab's 2 methods with dispersion span 0.29 eV, or 12% of r²SCAN+rVV10's value.", "zero_point_term_to_add_eV": {"r²SCAN+rVV10": -0.04}}, {"quantity": "largest rise", "definition": "Each method's own largest rise from one state to a later one, between the reactants and the products, among the states that it calculated. In r²SCAN+rVV10 it's from the adsorbed complex to the saddle.", "eV": {"r²SCAN+rVV10": 1.35, "rev-vdW-DF2": 1.22, "RPBE": 1.56}, "agreement": "The slab's 2 methods with dispersion span 0.13 eV, or 10% of r²SCAN+rVV10's value.", "zero_point_term_to_add_eV": {"r²SCAN+rVV10": -0.12}}, {"quantity": "adsorption energy", "definition": "The energy of the adsorbed complex less that of the reactants apart. It's negative where the gas binds, before it reacts. Only places near the reacting sites were searched.", "eV": {"r²SCAN+rVV10": -0.28, "rev-vdW-DF2": -0.17, "RPBE": 0.17}, "agreement": "The slab's 2 methods with dispersion agree on the sign, and span 0.11 eV, or 39% of r²SCAN+rVV10's value. RPBE, without dispersion, has the opposite sign to r²SCAN+rVV10.", "zero_point_term_to_add_eV": {"r²SCAN+rVV10": 0.01}}, {"quantity": "reaction energy", "definition": "The energy of the path's end less that of the reactants apart. It's negative where the step releases energy. The product is the minimum in which this path ends, and may not be the lowest.", "eV": {"r²SCAN+rVV10": -1.28, "rev-vdW-DF2": -1.01, "RPBE": -0.15}, "agreement": "The slab's 2 methods with dispersion agree on the sign, and span 0.27 eV, or 21% of r²SCAN+rVV10's value. RPBE, without dispersion, has the same sign as r²SCAN+rVV10.", "zero_point_term_to_add_eV": {"r²SCAN+rVV10": -0.07}}, {"quantity": "reaction energy to the lowest product found", "definition": "The energy of the same bond's splitting, to the lowest product of a separate search over sites and conformers, which a learned potential proposed and DFT relaxed. No path to that product was calculated. This case's series take this value. In it C65 is bonded to H66, F69, F68 and Ru54; F67 is bonded to Al57.", "eV": {"r²SCAN+rVV10": -1.33, "rev-vdW-DF2": -1.09, "RPBE": -0.25}, "agreement": "The slab's 2 methods with dispersion agree on the sign, and span 0.24 eV, or 18% of r²SCAN+rVV10's value. RPBE, without dispersion, has the same sign as r²SCAN+rVV10."}], "rate_constants": {"about": "log₁₀ of rates in s⁻¹ over one saddle at one site, by harmonic transition-state theory. Each takes its method's energies, and r²SCAN+rVV10's quantum vibrations of the atoms that the zero-point terms cover, with those under 50 cm⁻¹ raised to that. The spread is that of the methods with dispersion. It isn't the whole error, since tunnelling, other paths, anharmonic motion and the other atoms' entropy are left out. None is given where a barrier is too low for the theory, or from a molecule that the method binds by under 3kT. They haven't been checked against measurements, and aren't rates of growth or etching.", "tables": [{"of": "From the gas over the saddle. It's for a free site and an ideal gas at 1 Torr, and holds while adsorbed molecules mostly desorb again. None is given where they would mostly fill the site.", "rates": [{"celsius": 25, "log10_per_second": {"r²SCAN+rVV10": -14.3, "rev-vdW-DF2": -13.9, "RPBE": -22.5}, "spread_in_decades": 0.4}, {"celsius": 250, "log10_per_second": {"r²SCAN+rVV10": -6.6, "rev-vdW-DF2": -6.4, "RPBE": -11.3}, "spread_in_decades": 0.2}, {"celsius": 600, "log10_per_second": {"r²SCAN+rVV10": -2.2, "rev-vdW-DF2": -2.1, "RPBE": -5.0}, "spread_in_decades": 0.1}]}, {"of": "From the adsorbed complex over the saddle. The molecule can desorb instead, so this doesn't rank gases by how readily they react.", "rates": [{"celsius": 25, "log10_per_second": {"r²SCAN+rVV10": -8.2, "rev-vdW-DF2": -6.0, "RPBE": null}, "spread_in_decades": 2.2}, {"celsius": 250, "log10_per_second": {"r²SCAN+rVV10": 1.1, "rev-vdW-DF2": 2.4, "RPBE": null}, "spread_in_decades": 1.3}, {"celsius": 600, "log10_per_second": {"r²SCAN+rVV10": 6.2, "rev-vdW-DF2": null, "RPBE": null}}]}, {"of": "Backwards from the path's end over the saddle.", "rates": [{"celsius": 25, "log10_per_second": {"r²SCAN+rVV10": -25.2, "rev-vdW-DF2": -20.3, "RPBE": -14.4}, "spread_in_decades": 4.9}, {"celsius": 250, "log10_per_second": {"r²SCAN+rVV10": -8.0, "rev-vdW-DF2": -5.2, "RPBE": -1.8}, "spread_in_decades": 2.8}, {"celsius": 600, "log10_per_second": {"r²SCAN+rVV10": 1.1, "rev-vdW-DF2": 2.8, "RPBE": 4.8}, "spread_in_decades": 1.7}]}]}, "notes": ["rev-vdW-DF2's values are less sure, since the program warned of the saddle (unconfirmed state).", "In rev-vdW-DF2 the atoms' moments differ much from r²SCAN+rVV10's in the surface before the step, the saddle, the path's end and the adsorbed complex.", "RPBE's values are less sure, since the program warned of the saddle (unconfirmed state).", "In RPBE the atoms' moments differ much from r²SCAN+rVV10's in the surface before the step, the saddle, the path's end and the adsorbed complex."], "states": {"about": "All of these are r²SCAN+rVV10's, unless a key names another method. An atom's number is its place in the cell, and a bonded neighbour is any atom within about 1.3 times the sum of the covalent radii, which at a saddle can be a mere contact. Energies count from the surface before the step, with any arriving gas far away. An imaginary wavenumber is from DFT's curvature along a direction that the optimiser's model gave, so its size is a lower limit. Stiff vibrations are the harmonic ones above 1300 cm⁻¹, of the atoms around the reacting bonds alone. Atoms' moments are Hirshfeld's. Where a molecule has no bound empty level, its LUMO is a state of its box. The dipole is the whole cell's, and is positive where its positive end is on top.", "in_order": [{"state": "the surface before the step", "is": "a minimum", "bonded_neighbours_Å": {"Al57": "Ru38 2.57, Ru36 2.57, Ru54 2.58, Ru52 2.58, Ru51 2.58, Ru49 2.58, Al44 2.96, Al41 2.97, Al59 2.98, Al63 2.98"}, "bader_charges_e": {"Al57": 1.72}, "moments_muB": {"cell": 0.06, "Al57": 0.01}, "work_function_eV": 4.83, "cell's_moment_by_method_muB": {"r²SCAN+rVV10": 0.1, "rev-vdW-DF2": 0.0, "RPBE": 0.0}, "dipole_e_Å": 0.0}, {"state": "the arriving gas", "is": "a molecule of CHF₃", "lengths_Å": {"F67–C65": 1.34}, "stiff_vibrations_per_cm": [1378, 1383, 3103], "bonded_neighbours_Å": {"C65": "H66 1.09, F68 1.34, F67 1.34, F69 1.34", "F67": "C65 1.34"}, "bader_charges_e": {"C65": 1.93, "F67": -0.67}, "homo_lumo_gap_eV": {"r²SCAN+rVV10": 9.86}}, {"state": "the adsorbed complex", "is": "a minimum off the path, the lowest that was found with the gas whole, which may lie at another site", "energy_eV": -0.28, "lengths_Å": {"F67–C65": 1.36, "F67–Ru49": 2.69, "H66–Ru51": 2.97}, "stiff_vibrations_per_cm": [1346, 1375, 3053], "bonded_neighbours_Å": {"Ru49": "Al62 2.58, Al63 2.58, Al64 2.58, Al57 2.58, Al47 2.59, Al41 2.59, Ru55 2.99, Ru51 2.99, Ru33 3.00, Ru36 3.00", "Ru51": "Al43 2.57, Al59 2.57, Al41 2.57, Al58 2.57, Al57 2.58, Al64 2.58, Ru53 2.96, Ru35 2.97, Ru38 2.97, Ru49 2.99", "C65": "H66 1.09, F68 1.33, F69 1.33, F67 1.36", "H66": "C65 1.09", "F67": "C65 1.36"}, "bader_charges_e": {"Ru49": -1.74, "Ru51": -1.87, "C65": 1.9, "H66": 0.09, "F67": -0.69, "sum over the atoms from the gas": -0.05}, "moments_muB": {"cell": 0.07, "Ru49": -0.26, "Ru51": -0.27, "C65": 0.0, "H66": 0.0, "F67": 0.0}, "work_function_eV": 4.89, "dipole_e_Å": -0.03}, {"state": "the path's start", "is": "a minimum", "energy_eV": -0.24, "lengths_Å": {"F67–C65": 1.34, "Al57–F67": 3.54}}, {"state": "the saddle", "is": "a saddle", "energy_eV": 1.07, "lengths_Å": {"F67–C65": 2.0, "Al57–F67": 1.82}, "imaginary_wavenumber_per_cm": 414, "stiff_vibrations_per_cm": [1386, 3093], "bonded_neighbours_Å": {"Al57": "F67 1.82, Ru49 2.56, Ru51 2.58, Ru36 2.60, Ru38 2.60, Ru52 2.65, Ru54 2.66, Al63 2.96, Al41 2.99, Al59 3.00, Al44 3.09", "C65": "H66 1.09, F68 1.29, F69 1.29", "F67": "Al57 1.82"}, "bader_charges_e": {"Al57": 2.06, "C65": 1.53, "F67": -0.81, "sum over the atoms from the gas": -0.45}, "moments_muB": {"cell": 0.21, "Al57": 0.01, "C65": 0.28, "F67": 0.01}, "work_function_eV": 4.33, "dipole_e_Å": 0.28}, {"state": "the path's end", "is": "a minimum", "energy_eV": -1.28, "lengths_Å": {"F67–C65": 3.18, "Al57–F67": 1.77}, "stiff_vibrations_per_cm": [1310, 3003], "bonded_neighbours_Å": {"Al57": "F67 1.77, Ru51 2.51, Ru38 2.52, Ru36 2.54, Ru49 2.54, Ru54 2.73, Ru52 2.73, Al41 2.85, Al59 2.95, Al63 2.98, Al44 3.07", "C65": "H66 1.10, F68 1.36, F69 1.46, Ru51 2.07", "F67": "Al57 1.77, Ru52 2.33"}, "bader_charges_e": {"Al57": 2.15, "C65": 0.86, "F67": -0.84, "sum over the atoms from the gas": -1.24}, "moments_muB": {"cell": 0.07, "Al57": 0.0, "C65": 0.0, "F67": -0.03}, "work_function_eV": 5.05, "dipole_e_Å": -0.12, "other_bonds_since_the_reactants": "Ru49–F69, Ru51–C65 and Ru52–F67 formed"}]}, "structures": {"about": "Positions in Å of the reacting groups and the atoms that hold them, with the vacuum along +z. The minima and saddles are r²SCAN+rVV10's. The slab is periodic in its plane, so two bonded atoms may be printed a cell apart.", "the path's start": "Ru49 2.97 4.21 12.29; Ru51 5.95 4.21 12.29; Ru52 2.98 8.42 12.29; Al57 4.47 6.31 12.27; C65 5.56 4.49 15.64; H66 5.96 4.30 14.63; F67 5.06 5.73 15.71; F68 6.53 4.37 16.55; F69 4.58 3.63 15.93", "the saddle": "Ru49 2.96 4.17 12.27; Ru51 5.97 4.16 12.26; Ru52 3.00 8.46 12.27; Al57 4.46 6.25 12.37; C65 5.14 5.43 15.51; H66 5.60 4.63 14.93; F67 4.69 6.77 14.09; F68 5.91 6.18 16.24; F69 3.97 5.24 16.01", "the path's end": "Ru49 2.96 4.13 12.36; Ru51 5.96 4.15 12.41; Ru52 3.00 8.47 12.30; Al57 4.48 6.18 12.28; C65 5.27 4.23 14.36; H66 5.50 3.31 14.91; F67 4.38 7.21 13.71; F68 5.77 5.27 15.10; F69 3.83 4.36 14.53"}, "notes_on_the_results": {"doubts": ["In r²SCAN+rVV10 this slab is slightly lower with weak magnetic moments, which may be an artefact of the functional.", "Another proposed path, which might be lower, came to nothing in DFT. It reacted in another way first."]}, "run_times": ["search for the step's paths with the learned potential PET-MAD and D3(BJ) (69 atoms): 1,526 s on 16 vCPUs (AMD EPYC).", "starts for a second search with the learned potential PET-MAD and D3(BJ) (69 atoms): 210 s on 8 vCPUs (AMD EPYC).", "searches for saddles and their ends with a learned potential, and not DFT (69 atoms): 202 s on one shared H100.", "r²SCAN+rVV10 relaxation, with the learned potential PET-MAD choosing the steps, 8 runs (64 to 69 atoms): 71 to 5,790 s each on 16 vCPUs (AMD EPYC, AMD EPYC 9755, Intel Xeon 6975P-C, Intel Xeon Platinum 8375C).", "r²SCAN+rVV10 single point, with a search for lower electronic states, 11 runs (64 to 69 atoms): 934 to 2,047 s each on 16 vCPUs (AMD EPYC, AMD EPYC 9755, Intel Xeon, Intel Xeon 6975P-C).", "r²SCAN+rVV10 relaxation of a molecule in the DFT code, with the learned potential PET-MAD choosing the steps (5 atoms): 20 s on 8 vCPUs (AMD EPYC).", "r²SCAN+rVV10 single point of a molecule in the DFT code, with a search for lower electronic states (5 atoms): 22 s on 8 vCPUs (AMD EPYC).", "r²SCAN+rVV10 search for saddles and their ends in the DFT code, with the learned potential PET-MAD choosing the steps (69 atoms): 21,443 s on 16 vCPUs (Intel Xeon 6975P-C).", "rev-vdW-DF2 single point, with a search for lower electronic states, 2 runs (64 to 69 atoms): 170 to 468 s each on 16 vCPUs (AMD EPYC, AMD EPYC 9755).", "RPBE single point, with a search for lower electronic states, 2 runs (64 to 69 atoms): 305 to 332 s each on 16 vCPUs (Intel Xeon, Intel Xeon 6975P-C).", "rev-vdW-DF2 single point of a molecule in the DFT code, with a search for lower electronic states (5 atoms): 11 s on 8 vCPUs (AMD EPYC).", "RPBE single point of a molecule in the DFT code, with a search for lower electronic states (5 atoms): 7 s on 8 vCPUs (AMD EPYC).", "rev-vdW-DF2 single points on 3 structures in the DFT code, with a search for lower electronic states (69 atoms): 1,232 s on 16 vCPUs (Intel Xeon 6975P-C).", "RPBE single points on 3 structures in the DFT code, with a search for lower electronic states (69 atoms): 1,208 s on 16 vCPUs (Intel Xeon 6975P-C).", "r²SCAN+rVV10 force constants by finite differences in the DFT code, 4 runs (64 to 69 atoms): 220 to 3,664 s each on 16 vCPUs (AMD EPYC, AMD EPYC 9755, Intel Xeon).", "r²SCAN+rVV10 force constants by finite differences in the DFT code (5 atoms): 59 s on 8 vCPUs (AMD EPYC)."]}